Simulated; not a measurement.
{"formula": "BaSnS3", "space_group": "C2/c", "property": "electric field gradients and quadrupole couplings", "method": {"name": "r²SCAN+rVV10", "program": "dft", "known_error": "In our tests on 74 crystals, 83 quadrupole couplings of various elements lay typically 10% from the measured ones, and within 25% four times in five, though small ones can be far off."}, "notes": ["The gradients are for atoms at rest. Vzz is the tensor's principal value of largest size. A coupling is the size of eQVzz/h, for the isotope's tabulated quadrupole moment Q (Stone, IAEA, INDC(NDS)-0833, 2021). A site's number counts its element's sites in the structure's order.", "Spin–orbit coupling is left out, which can move the gradients at and beside Sn. In our tests it moved some heavy elements' by next to nothing, and Bi's in Bi₂Se₃ by over half.", "The remaining notes are on the crystal's structure and ground state.", "The gap in r²SCAN+rVV10 is typically 20 to 30% too narrow, by our tests."], "caution": "Some of these results are doubtful; see the notes after them.", "values": {"sites": {"Ba": {"Vzz_1e21_V_per_m2": 5.59, "asymmetry": 0.68, "isotope": "137Ba", "quadrupole_coupling_size_MHz": 31.9, "highest_NQR_line_MHz": 17.2}, "Sn": {"Vzz_1e21_V_per_m2": 10.3, "asymmetry": 0.99}, "S1": {"Vzz_1e21_V_per_m2": -9.5, "asymmetry": 0.48, "Vzz_axis": "at 90° to its shortest bond (to Sn)", "isotope": "33S", "quadrupole_coupling_size_MHz": 15.9, "highest_NQR_line_MHz": 8.27}, "S2": {"Vzz_1e21_V_per_m2": -9.39, "asymmetry": 0.76, "Vzz_axis": "at 89° to its shortest bond (to Sn)", "isotope": "33S", "quadrupole_coupling_size_MHz": 15.8, "highest_NQR_line_MHz": 8.61}}}, "structure": {"cell": {"a": 6.785, "b": 11.913, "c": 6.452, "beta": 100.75}, "sites": [["Ba", "4e", 0, 0.3254, 0.25], ["Sn", "4a", 0, 0, 0], ["S", "4e", 0, 0.8316, 0.25], ["S", "8f", 0.2407, 0.4179, 0.6836]], "relaxed_in": "r²SCAN+rVV10", "starting_structure": "a calculated one from the Open Quantum Materials Database"}, "ground_state": {"method": "r²SCAN+rVV10", "program": "dft", "energy_above_hull_meV_per_atom": 60, "magnetic_order": "none"}, "notes_on_the_results": {"notes": ["By Löwdin's projections, S1's p orbital along the axis of Vzz holds 1.74 electrons, and the two across it 1.49 each on average; S2's p orbital along the axis of Vzz holds 1.73 electrons, and the two across it 1.47 each on average. These counts move charge from anions to cations, so they compare only between sites with like neighbours, and to about 0.03 electron. In our tests such counts followed large changes of a gradient, but not always those of about 10%.", "Where the asymmetry is near 1, Vzz's sign and axis say little.", "The remaining notes are on the crystal's structure and ground state.", "The crystal lies 60 meV per atom above another structure of this formula, one from the Materials Project in space group Pnma."]}, "run_times": {"this_property": ["r²SCAN+rVV10 single point with electric field gradients (10 atoms, 160 k-points): 7 s on 16 vCPUs (AMD EPYC).", "r²SCAN+rVV10 single point (10 atoms, 160 k-points): 8 s on 16 vCPUs (AMD EPYC).", "Together these used 4.0 vCPU-minutes."]}}